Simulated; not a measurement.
{"formula": "KYbW2O8", "space_group": "C2/c", "property": "a calculation that gave no result", "of": "relaxed structure and ground state", "method": {"name": "HSEsol", "program": "dft", "in_general": "The crystal is relaxed with density functional theory in a plane-wave PAW code, using HSEsol, a hybrid of PBEsol with a quarter of exact exchange at short range, with spin. DFT starts from a learned potential's guess (PET-MAD or PET-OMat) where that lies near the starting structure, and from the starting structure too where the guess goes far. A few collinear magnetic orders are tried wherever a moment survives, and the relaxation keeps the starting symmetry unless such an order lowers it. All this is at 0 K, for perfectly ordered crystals, without zero-point energy, spin–orbit coupling, a Hubbard U or long-range dispersion forces. Here r²SCAN relaxes each crystal first and searches its magnetic orders. HSEsol then relaxes it again on a coarser k-mesh, and its energy is corrected to the usual mesh by the change that r²SCAN shows between the two. In HSE06, where we tested it, that leaves an error of about 2 meV per atom in an insulator, and up to 20 in a metal. Where both functionals give a crystal no moments and a gap of over 0.15 eV, and r²SCAN shows that the coarser mesh displaces its structure, that is corrected in the same way."}, "notes": ["Its times may leave out other runs that it had begun."], "structure": {"relaxed_in": null, "starting_structure": "a calculated one from the Materials Project", "before_relaxation": {"space_group": "C2/c", "cell": {"a": 11.215, "b": 10.847, "c": 7.488, "beta": 131.01}, "sites": [["K", "4e", 0, 0.2136, 0.25], ["Yb", "4e", 0, 0.7749, 0.25], ["W", "8f", 0.1947, 0.4967, 0.7015], ["O", "8f", 0.01, 0.3902, 0.961], ["O", "8f", 0.1493, 0.1068, 0.7021], ["O", "8f", 0.1848, 0.4412, 0.4371], ["O", "8f", 0.1944, 0.1422, 0.1247]]}}, "notes_on_the_results": {"notes": ["The electrons did not reach self-consistency."]}, "run_times": {"this_calculation": ["The learned potential PET-MAD, first guess at the structure, which DFT may not use (24 atoms): 14 s on 4 vCPUs (AMD EPYC).", "r²SCAN single point, 3 runs (24 atoms): from 15 s (45 k-points, light settings) to 6.7 min (3×3×3 k-mesh, spin-polarised) on 4 vCPUs (AMD EPYC), summing to 9.2 min.", "r²SCAN single point, 16 runs (spin-polarised): from 29 s (24 atoms, 48 k-points, light settings) to 9.2 min (48 atoms, 24 k-points, light settings) on 16 vCPUs, summing to 45 min.", "r²SCAN single point, 3 runs (48 atoms, spin-polarised): from 16 min to 23 min (both of those: 75 k-points) on 32 vCPUs, summing to 61 min.", "r²SCAN relaxation, 5 runs (24 atoms, spin-polarised): from 58 s (3×3×3 k-mesh, 2 steps) to 8.1 min (128 k-points, 6 steps) on 16 vCPUs, summing to 21 min.", "r²SCAN relaxation (48 atoms, 18 k-points, spin-polarised, 2 steps): 9.7 min on 32 vCPUs (Intel Xeon).", "r²SCAN relaxation, with its SCF unconverged (48 atoms, 18 k-points, spin-polarised): 5.0 min on 16 vCPUs (Intel Xeon).", "r²SCAN single point, with its SCF unconverged (48 atoms, 64 k-points, spin-polarised): 10 min on 16 vCPUs (Intel Xeon).", "HSEsol single point, with its SCF unconverged, 2 runs (48 atoms, 4 k-points, spin-polarised): 2.8 to 7.0 min each on 16 vCPUs.", "HSEsol single point (24 atoms, 2×2×2 k-mesh, spin-polarised): 6.3 min on 16 vCPUs (AMD EPYC).", "Together these used 64 vCPU-hours."]}}